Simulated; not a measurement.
{"formula": "CoGa2F9", "space_group": "C2/m", "property": "electric field gradients and quadrupole couplings", "method": {"name": "r²SCAN+U (U = 2.3 eV on Co)", "program": "dft", "known_error": "In our tests on 74 crystals, none a known magnet or with a U, 83 quadrupole couplings lay typically 10% from the measured ones, but small ones can be far off, and in four salts with nearly degenerate d orbitals Fe's Mössbauer splittings were mostly 1.6 to 3 times too large."}, "notes": ["The gradients are for atoms at rest. Vzz is the tensor's principal value of largest size. A coupling is the size of eQVzz/h, for the isotope's tabulated quadrupole moment Q (Stone, IAEA, INDC(NDS)-0833, 2021). A site's number counts its element's sites in the structure's order.", "The gradients are those of the magnetic state, whose order, uneven filling of the orbitals or slight distortion can give a site a gradient or an asymmetry that the structure's symmetry forbids. Where it makes a site's atoms differ, the largest is given. An NQR line leaves out the hyperfine field of that order, which would split it.", "The remaining notes are on the crystal's structure and ground state.", "In our tests on five chlorides and bromides, the gap in r²SCAN with a U was up to 1.5 eV too narrow. We have tested no fluoride, whose gap may be several eV too narrow.", "r²SCAN+U can choose the wrong magnetic order, or give one to a crystal that really has none.", "With a U, an order of the d orbitals can distort a crystal far more than it really does."], "caution": "The crystal's structure or ground state is in some doubt; see the notes after the results.", "structure": {"cell": {"a": 9.239, "b": 5.349, "c": 6.539, "beta": 90.27}, "sites": [["Co", "2a", 0, 0, 0], ["Ga", "4i", 0.3324, 0, 0.3348], ["F", "2d", 0, 0.5, 0.5], ["F", "4f", 0.25, 0.25, 0.5], ["F", "4i", 0.1554, 0, 0.1797], ["F", "8j", 0.0939, 0.2539, 0.8373]], "relaxed_in": "r²SCAN+U (U = 2.3 eV on Co)", "starting_structure": "a calculated one, made by putting other elements into a structure from the Materials Project or the Crystallography Open Database and relaxing it with the learned potential PET-OMat"}, "values": {"sites": {"Co": {"Vzz_1e21_V_per_m2": 20.9, "asymmetry": 0.01, "isotope": "59Co", "quadrupole_coupling_size_MHz": 212, "highest_NQR_line_MHz": 45.5}, "Ga": {"Vzz_1e21_V_per_m2": 2.19, "asymmetry": 0.08, "Vzz_axis": "towards a neighbouring F", "isotope": "69Ga", "quadrupole_coupling_size_MHz": 9.06, "highest_NQR_line_MHz": 4.53}, "F1": {"Vzz_1e21_V_per_m2": 16.6, "asymmetry": 0.0}, "F2": {"Vzz_1e21_V_per_m2": 16.9, "asymmetry": 0.01}, "F3": {"Vzz_1e21_V_per_m2": 15.0, "asymmetry": 0.01}, "F4": {"Vzz_1e21_V_per_m2": 15.9, "asymmetry": 0.18}}}, "ground_state": {"method": "r²SCAN+U", "program": "dft", "energy_above_hull_meV_per_atom": 37, "magnetic_order": "antiferromagnetic"}, "notes_on_the_results": {"notes": ["By Löwdin's projections, Ga's p orbital along the axis of Vzz holds 0.35 electrons, and the two across it 0.35 each on average. These counts move charge from anions to cations, so they compare only between sites with like neighbours, and to about 0.03 electron. In our tests an imbalance of under 0.2 electron followed the gradient poorly.", "The remaining notes are on the crystal's structure and ground state.", "The crystal's relaxation began in space group P-3m1 with 12 atoms in the primitive cell, and didn't keep that symmetry.", "The electrons with a U may settle in several states, and this is the lowest that a search found in this cell."]}, "run_times": {"this_property": ["r²SCAN+U single point with electric field gradients (24 atoms, 120 k-points, spin-polarised): 28 s on 16 vCPUs (AMD EPYC).", "r²SCAN+U single point (24 atoms, 120 k-points, spin-polarised): 61 s on 16 vCPUs (Intel Xeon).", "Together these used 24 vCPU-minutes."]}}